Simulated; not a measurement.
{"formula": "SrPd2Al9", "space_group": "I4_1/amd", "property": "surface energy and work function", "of": {"face": "(1 1 0)", "termination": "half a plane of SrAl, with 2 Al at 0.61 Å beneath it as cut"}, "method": {"name": "r²SCAN on a slab", "program": "dft", "known_error": "In our r²SCAN tests, work functions were 0.2 eV too low on average and up to 0.7 (37 faces of 16 crystals), and five elements' mean surface energies within 21% of measurement; compounds' are untested."}, "notes": ["The surface stress is rough: in our test on one face of a metal, it went from 0.8 to 1.9 N/m with the mesh and the thickness.", "The cut leaves half of one plane on each side, and a face that ends in a whole plane can have very different values.", "The cut breaks 29.2 Al–Al (2.74 to 2.99 Å), 14.6 Sr–Al (3.38 to 3.50 Å), 11.0 Pd–Al (2.62 to 2.84 Å) and 3.7 Sr–Pd (3.81 Å) bonds per nm², for the two new faces together.", "The slab is bare and stoichiometric. A learned potential (PET-OMat) chose its cut and starting positions, from which r²SCAN relaxed it. A reconstruction may have been missed, and no other thickness was tried."], "structure": {"origin_choice": 2, "cell": {"a": 10.784, "c": 7.174}, "sites": [["Sr", "4a", 0, 0.75, 0.125], ["Pd", "8d", 0, 0, 0.5], ["Al", "4b", 0, 0.25, 0.375], ["Al", "32i", 0.1228, 0.0478, 0.1847]], "relaxed_in": "r²SCAN", "starting_structure": "a calculated one from the Alexandria database", "slab": {"atoms": 96, "thickness_A": 15.3, "surface_cell": {"a": 7.17, "b": 15.25, "gamma": 90.0}}}, "values": {"surface_energy_J_per_m2": 0.98, "work_function_eV": 3.82, "tensile_surface_stress_averaged_over_directions_N_per_m": 1.9, "outer_atoms_move_out_from_slab_middle_A": {"Sr": -0.12, "Al": -0.26}}, "ground_state": {"method": "r²SCAN", "program": "dft", "energy_above_hull_meV_per_atom": 22, "magnetic_order": "none"}, "notes_on_the_results": {"notes": ["Another cut of this face gives 1.02 J/m², as the mean of its two sides."]}, "run_times": {"this_property": ["The learned potential PET-OMat, first guess at the structure, which DFT may not use (24 atoms): 7 s on 4 vCPUs (Intel Xeon).", "The learned potential PET-OMat, screening and relaxations of candidate slabs, 5 runs: from 63 s (at most 112 atoms, 1 face) to 4.2 min (at most 112 atoms, 10 faces) on 16 vCPUs (Intel Xeon), summing to 11 min.", "r²SCAN relaxation in a fixed cell, 7 runs (cell with vacuum): from 47 s (48 atoms, 25 k-points, 6 steps) to 4.1 min (96 atoms, 15 k-points, 5 steps) on 16 vCPUs, summing to 14 min.", "r²SCAN single point, 12 runs: from 21 s (24 atoms, 539 k-points) to 4.0 min (96 atoms, 28 k-points, cell with vacuum) on 16 vCPUs, summing to 21 min.", "Together these used 12 vCPU-hours.", "These runs were for 7 cuts of its faces together."]}}